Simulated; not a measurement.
{"formula": "HgGa2Te4", "space_group": "I-4", "property": "Seebeck coefficient against doping and temperature", "of": {"carriers": "electrons"}, "method": {"name": "Boltzmann equation at a constant relaxation time, on HSE06's bands with spin–orbit coupling, as our own script fitted them to its levels and r²SCAN's", "program": "The DFT code and BoltzTraP2 26.3.1", "known_error": "In our tests on 16 doped crystals with gaps under 1 eV in r²SCAN, it missed 66 measured coefficients by 20 μV/K in the median, and nine in ten by under 70."}, "notes": ["BoltzTraP2 interpolated the bands from 269 k-points that symmetry leaves distinct, and misses further points near the edges by about 1 meV.", "Each mass is that of one parabolic band with as many electrons and the same conductivity or Seebeck coefficient.", "The values without an axis are for grains of all orientations side by side.", "While one sign of carrier conducts, the coefficient depends on how the relaxation time changes with energy, and not on its length. The second set of values has scattering in proportion to the density of states, which in doped crystals missed measurements by more, nearly always falling short, and sometimes had the wrong sign.", "The highest power factor is sought among the dopings of 10¹⁷ to 10²¹ per cm³ that give the coefficient the carriers' own sign, and leave the Fermi level within 0.5 eV of the gap.", "Doping only moves the Fermi level in the static crystal's bands, which is crude at 10²¹ per cm³. Phonon drag and polarons are left out, and whether the crystal can be so doped or so heated isn't calculated.", "The remaining notes are on the crystal's structure and ground state.", "Without spin–orbit coupling, a narrow gap in r²SCAN+rVV10 of a compound of Sb, Te, Hg or Tl can be too wide as well as too narrow.", "With spin–orbit coupling a gap in r²SCAN+rVV10 is usually too narrow, so it needn't be nearer the real one than the gap without."], "caution": "Some of these results are doubtful; see the notes after them.", "values": {"net_doping_per_cm3": [1e+18, 1e+19, 1e+20, 1e+21], "seebeck_coefficient_microvolt_per_K": {"300 K": [-371, -194, -74, null], "600 K": [-490, -298, -136, -49], "900 K": [-560, -364, -187, -72]}, "seebeck_coefficient_with_scattering_by_density_of_states_microvolt_per_K": {"300 K": [-260, -110, -33, null], "600 K": [-390, -204, -69, 6], "900 K": [-463, -270, -106, 1]}, "seebeck_coefficient_by_axis_microvolt_per_K": {"a": {"300 K": [-368, -193, -74, null], "600 K": [-490, -298, -138, -54], "900 K": [-562, -367, -190, -79]}, "c": {"300 K": [-378, -197, -73, null], "600 K": [-491, -298, -133, -33], "900 K": [-555, -359, -179, -52]}}, "conductivity_over_relaxation_time_1e18_per_ohm_m_s": {"300 K": [0.15, 1.4, 12, null], "600 K": [0.13, 1.3, 11, 72], "900 K": [0.11, 1.1, 10, 68]}, "conductivity_over_relaxation_time_by_axis_1e18_per_ohm_m_s": {"a": {"300 K": [0.17, 1.6, 13, null], "600 K": [0.14, 1.4, 12, 83], "900 K": [0.12, 1.2, 11, 78]}, "c": {"300 K": [0.12, 1.2, 10, null], "600 K": [0.11, 1.1, 9.3, 50], "900 K": [0.093, 0.91, 8.3, 46]}}, "undoped_seebeck_coefficient_microvolt_per_K": {"600 K": -512, "900 K": -379}, "undoped_seebeck_coefficient_with_scattering_by_density_of_states_microvolt_per_K": {"600 K": -393, "900 K": -372}, "undoped_seebeck_coefficient_by_axis_microvolt_per_K": {"a": {"600 K": -510, "900 K": -398}, "c": {"600 K": -517, "900 K": -330}}, "undoped_conductivity_over_relaxation_time_1e18_per_ohm_m_s": {"600 K": 1.7e-05, "900 K": 0.0022}, "undoped_conductivity_over_relaxation_time_by_axis_1e18_per_ohm_m_s": {"a": {"600 K": 1.9e-05, "900 K": 0.0024}, "c": {"600 K": 1.4e-05, "900 K": 0.0019}}, "undoped_carriers_of_each_sign_per_cm3": {"600 K": 95000000000000.0, "900 K": 1.4e+16}, "fermi_level_above_the_conduction_band_bottom_eV": {"300 K": [-0.03, 0.04, 0.17, null], "600 K": [-0.14, -0.02, 0.15, 0.49], "900 K": [-0.29, -0.1, 0.11, 0.46]}, "conductivity_mass_in_electron_masses": {"300 K": [0.18, 0.19, 0.24, null], "600 K": [0.22, 0.22, 0.25, 0.39], "900 K": [0.25, 0.25, 0.28, 0.42]}, "seebeck_mass_in_electron_masses": {"300 K": [0.38, 0.42, 0.55, null], "600 K": [0.49, 0.5, 0.57, 0.83], "900 K": [0.56, 0.57, 0.62, 0.83]}, "highest_power_factor_over_relaxation_time_1e10_W_per_m_K2_s": {"300 K": 6.9, "600 K": 21, "900 K": 40}, "doping_at_that_power_factor_per_cm3": {"300 K": 5e+19, "600 K": 1e+20, "900 K": 3e+20}, "seebeck_coefficient_at_that_power_factor_microvolt_per_K": {"300 K": -100, "600 K": -119, "900 K": -121}, "gap_of_these_bands_eV": 1.25}, "structure": {"cell": {"a": 6.147, "c": 11.787}, "sites": [["Hg", "2a", 0, 0, 0], ["Ga", "2b", 0, 0, 0.5], ["Ga", "2c", 0, 0.5, 0.25], ["Te", "8g", 0.2223, 0.2491, 0.6392]], "relaxed_in": "r²SCAN+rVV10", "starting_structure": "a calculated one from the Materials Project"}, "ground_state": {"method": "r²SCAN+rVV10", "program": "dft", "energy_above_hull_meV_per_atom": 0, "magnetic_order": "none"}, "notes_on_the_results": {"notes": ["The bands are r²SCAN's, corrected by a fit to HSE06's own levels at 39 k-points. Near the edges the fit misses a point that is left out of it by about 3 meV, on average.", "The bands have a gap of 1.25 eV, against a gap of 0.90 eV in r²SCAN with spin–orbit coupling.", "Within 0.3 eV of their bottom, the conduction bands have minima at Γ (one valley), at the zone-boundary point k = (0.5, 0.5, 0) (2 valleys, 0.02 eV higher) and at the zone-boundary point k = (0, 0, 1) (one valley, 0.09 eV higher). Here k is in the reciprocal axes of the conventional cell. Valleys with a barrier of under 15 meV between them count as one.", "The undoped values hang on the gap, and the coefficient above all on the assumption that electrons and holes have the same relaxation time. At 600 and 900 K they hold only for a perfect crystal, since a real one's defects can outnumber so few carriers. At 600 K the coefficient can be tens of μV/K off, since the sums count no state over 18 kT from the Fermi level. At 300 K the gap is too wide for the sums to give them.", "A null Seebeck coefficient at one doping is where the Fermi level would lie over 0.5 eV beyond the gap, which wasn't calculated."]}, "run_times": {"this_property": ["r²SCAN single point, 2 runs (7 atoms): 12 s (4×4×4 k-mesh) and 20 s (200 k-points) on 4 vCPUs (AMD EPYC).", "r²SCAN single point with band energies, 2 runs (7 atoms, 4×4×4 k-mesh): 15 s (bands at 24 k-points) and 21 s (bands at 62 k-points) on 4 vCPUs (AMD EPYC).", "r²SCAN+SOC single point with band energies, 4 runs (7 atoms, 4×4×4 k-mesh): from 12 s (bands at 34 k-points) to 36 s (bands at 120 k-points) on 16 vCPUs (AMD EPYC), summing to 91 s.", "r²SCAN+SOC single point with band energies (7 atoms, 4×4×4 k-mesh, bands at 5 k-points): 36 s on 4 vCPUs (Intel Xeon Platinum 8488C).", "Gaussian-process model of a hybrid's correction to the bands, 3 runs: 2 s each on 4 vCPUs (Intel Xeon), summing to 6 s.", "HSE06+SOC single point with band energies, 2 runs (7 atoms, 16 k-points, light settings): 78 s (bands at 19 k-points) and 1.9 min (bands at 15 k-points) on 16 vCPUs (AMD EPYC).", "BoltzTraP2, band interpolation and Boltzmann transport (7 atoms, 12 bands, 269 irreducible k-points): 15 s on 4 vCPUs (Intel Xeon).", "BoltzTraP2, band interpolation and search for valleys (7 atoms, 12 bands, 269 irreducible k-points): 11 s on 4 vCPUs (Intel Xeon).", "Together these used 84 vCPU-minutes."]}}